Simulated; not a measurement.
{"formula": "CoRh2S4", "space_group": "Fd-3m", "property": "Bader charges", "method": {"name": "r²SCAN, with Bader's analysis of the density", "program": "our DFT code", "known_error": "In our tests on over 100 crystals, our DFT code's and VASP's mean charges of an element differed by 0.01 e in the median, and by about 0.3 e at most, in perchlorates, where our DFT code's match a calculation with all the electrons."}, "notes": ["A Bader charge is not an oxidation state: in a salt it's usually smaller, and in an alloy it also counts how the atoms share the space.", "Our own script averages the atoms' charges, and gives any maximum of the density on a bond between two like atoms of a non-metal or metalloid to those atoms.", "The remaining notes are on the crystal's structure and ground state.", "r²SCAN's large moments can open a gap in a chalcogenide or pnictide of Fe, Co or Ni that is really a metal, as FeSe is, though a real gap may also be over twice as wide.", "r²SCAN can choose the wrong magnetic order, or give one to a crystal that really has none."], "structure": {"origin_choice": 2, "cell": {"a": 9.821}, "sites": [["Co", "8a", 0.125, 0.125, 0.125], ["Rh", "16d", 0.5, 0.5, 0.5], ["S", "32e", 0.2589, 0.2589, 0.2589]], "relaxed_in": "r²SCAN", "starting_structure": "a calculated one from the Materials Project"}, "values": {"mean_charges_e": {"Co": 0.87, "Rh": 0.63, "S": -0.54}, "mean_basin_volumes_Å3": {"Co": 13.4, "Rh": 13.6, "S": 19.4}}, "ground_state": {"method": "r²SCAN", "program": "our DFT code", "energy_above_hull_meV_per_atom": 0, "magnetic_order": "antiferromagnetic"}, "run_times": {"this_property": ["Our DFT code, r²SCAN single point with Bader charges (14 atoms, 6×6×6 k-mesh, spin-polarised): 84 s on 4 vCPUs (AMD EPYC)."]}}